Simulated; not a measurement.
{"formula": "KAg2TaSe4", "space_group": "Ama2", "property": "refractive index and optical absorption", "method": {"name": "r²SCAN+rVV10 by independent particles, moved to HSE06's gap, without excitons, local fields, phonons or spin–orbit coupling", "program": "dft", "known_error": "In our tests on 54 crystals with direct gaps over 1.2 eV, it missed the refractive index measured below the gap by 3% on average, while Abbe numbers were about a quarter too high, and absorption near the edge was often only half the measured."}, "notes": ["The onsets share the error of HSE06's gap. In our tests on nine compounds of Cu with an early transition metal, HSE06 was usually too wide, by 0.3 eV on average, and in two such oxides of Ag it was within 0.25.", "Coordinates of k are in the reciprocal axes of the conventional cell.", "The remaining notes are on the crystal's structure and ground state.", "r²SCAN+rVV10 puts Cu's and Ag's filled d levels too high, so such a compound's gap is typically 0.6 to 1.1 eV too narrow, and can close."], "structure": {"cell": {"a": 7.849, "b": 19.693, "c": 6.033}, "sites": [["K", "4b", 0.25, 0.1855, 0], ["Ag", "4a", 0, 0, 0.2824], ["Ag", "4b", 0.25, 0.3803, 0.2242], ["Ta", "4b", 0.25, 0.3839, 0.7231], ["Se", "4b", 0.25, 0.2808, 0.51], ["Se", "4b", 0.25, 0.4861, 0.4876], ["Se", "8c", -0.008, 0.3785, 0.949]], "relaxed_in": "r²SCAN+rVV10", "starting_structure": "a calculated one from the Materials Project"}, "values": {"refractive_index_at_long_wavelengths": 2.39, "electronic_permittivity": 5.72, "refractive_index_at_589_nm": 2.61, "refractive_index_at_589_nm_by_polarisation": {"along a": 2.57, "along b": 2.65, "along c": 2.62}, "birefringence_at_long_wavelengths": 0.071, "birefringence_at_589_nm": 0.081, "abbe_number": null, "onset_of_direct_absorption_at_1_per_μm_eV": 2.65, "onset_above_band_gap_eV": 0.23, "onset_of_direct_absorption_at_10_per_μm_eV": 3.02, "direct_absorption_at_589_nm_per_μm": 0, "efficiency_of_an_ideal_solar_cell_0.5_μm_thick_by_direct_absorption_percent": 8.9}, "ground_state": {"method": "r²SCAN+rVV10", "program": "dft", "energy_above_hull_meV_per_atom": 18, "magnetic_order": "none"}, "notes_on_the_results": {"notes": ["Every transition is moved up by 0.56 eV, which makes the least direct gap 2.44 eV, as in HSE06. That is also its band gap, to within 0.02 eV.", "The transition across r²SCAN+rVV10's least direct gap, at the zone-boundary point k = (0, 0.5, 0.5), is forbidden or nearly so: its Kane energy 2|p|²/m is under 0.01 eV. The first transition at that point whose mean Kane energy is 1 eV or more lies 1.47 eV higher.", "Some polarisation reaches 1 per μm at 2.63 eV, and at 2.81 eV all of them do, a spread of 0.18 eV. By axis, it is first reached at 2.66 eV along a, 2.81 eV along b and 2.63 eV along c.", "Up to 9 eV, the mean ε₂, smoothed, has peaks of 7.0 at 4.0 eV and 5.3 at 7.9 eV.", "The mean index rises by 0.2615 from 656 to 486 nm, for an Abbe number of 6.2, which doesn't count, since the crystal absorbs at or near those wavelengths.", "Sunlight (AM1.5G) offers 7.1 mA/cm² above the band gap of 2.43 eV, of which a film 500 nm thick on a mirror, with no reflection at its front, absorbs 4.6. With only the radiative loss of a perfect absorber with that gap, a film's efficiency would be 8.9%."]}, "run_times": {"this_property": ["HSE06 single point with band energies (16 atoms, 36 k-points, bands at 6 k-points): 68 s on 32 vCPUs (AMD EPYC).", "r²SCAN+rVV10 single point with independent-particle optics, 2 runs (16 atoms, 48 k-points): 1.9 min (1 k-point for the optics, 40 empty bands) and 26 min (93 empty bands) on 4 vCPUs (AMD EPYC).", "Together these used 2.4 vCPU-hours."]}}